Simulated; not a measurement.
{"formula": "Li2Se", "space_group": "Fm-3m", "property": "relaxed structure and ground state", "method": {"name": "B3LYP", "program": "dft", "in_general": "The crystal is relaxed with density functional theory in a plane-wave PAW code, using B3LYP, a hybrid functional that was fitted to molecules, with a fifth of exact exchange, with spin. DFT starts from a learned potential's guess (PET-MAD or PET-OMat) where that lies near the starting structure, and from the starting structure too where the guess goes far. A few collinear magnetic orders are tried wherever a moment survives, and the relaxation keeps the starting symmetry unless such an order lowers it. All this is at 0 K, for perfectly ordered crystals, without zero-point energy, spin–orbit coupling, a Hubbard U or long-range dispersion forces. Here r²SCAN relaxes each crystal first and searches its magnetic orders. B3LYP then relaxes it again on a coarser k-mesh, and its energy is corrected to the usual mesh by the change that r²SCAN shows between the two. In HSE06, where we tested it, that leaves an error of about 2 meV per atom in an insulator, and up to 20 in a metal. Where both functionals give a crystal no moments and a gap of over 0.15 eV, and r²SCAN shows that the coarser mesh displaces its structure, that is corrected in the same way."}, "values": {"volume_Å3_per_atom": 18.24, "density_g_per_cm3": 2.82, "formation_energy_eV_per_atom": -1.509, "band_gap_eV": 4.44, "least_direct_gap_eV": 4.85, "magnetic_order": "none"}, "structure": {"cell": {"a": 6.026}, "sites": [["Li", "8c", 0.25, 0.25, 0.25], ["Se", "4a", 0, 0, 0]], "relaxed_in": "B3LYP", "starting_structure": "a measured one from the Crystallography Open Database", "before_relaxation": {"space_group": "Fm-3m", "cell": {"a": 6.005}, "sites": [["Li", "8c", 0.25, 0.25, 0.25], ["Se", "4a", 0, 0, 0]]}}, "measured": ["Measured at an unlisted temperature: a = 6.005 Å (Zintl et al., Zeitschrift für Elektrochemie und angewandte physikalische Chemie 40, 588, 1934; COD 1011373). Cells that old were often given in kX units, and so may be 0.2% too short. The relaxed volume is 1.1% larger."], "notes_on_the_results": {"notes": ["Relaxed Li₂Se: space group Fm-3m, 3 atoms in the primitive cell, 18.24 Å³ per atom, 2.82 g/cm³", "Neighbours: Li has 4 Se at 2.61 Å [LiSe₄ tetrahedron]. Se has 8 Li at 2.61 Å [SeLi₈ cube]. The shortest Li–Li distance is 3.01 Å.", "Formation energy: −1.509 eV per atom, from bcc Li (space group Im-3m) and trigonal Se (space group P3_121).", "Magnetism: no moments.", "r²SCAN had relaxed the crystal to 17.86 Å³ per atom.", "Band gap (B3LYP): 4.44 eV, indirect, from Γ to X. The least direct gap is 4.85 eV, at Γ. On this structure r²SCAN's gap is 3.49 eV, and its least direct gap is 4.01 eV."]}, "run_times": {"this_calculation": ["r²SCAN single point, 4 runs (3 atoms): from 4 s to 7 s (both of those: 9×9×9 k-mesh) on 4 vCPUs (Intel Xeon), summing to 22 s.", "r²SCAN relaxation (3 atoms, 6×6×6 k-mesh, 2 steps): 4 s on 4 vCPUs (Intel Xeon).", "B3LYP relaxation (3 atoms, 4×4×4 k-mesh, 4 steps): 4 s on 16 vCPUs (AMD EPYC).", "r²SCAN single point with band energies, 2 runs (3 atoms, 6×6×6 k-mesh): 4 s (bands at 6 k-points) and 5 s (bands at 46 k-points) on 4 vCPUs (Intel Xeon).", "B3LYP single point with band energies (3 atoms, 5×5×5 k-mesh, bands at 2 k-points): 5 s on 16 vCPUs (Intel Xeon).", "Together these used 4.7 vCPU-minutes."]}}